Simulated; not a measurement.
{"step": "MoCl3* → MoCl2* + Cl*", "face": "tetragonal MoSi₂(112)", "about": "Part of a network of reactions for the thermal atomic layer deposition of MoSi2 on itself. The slab was cut from the crystal at rev-vdW-DF2's lattice (a = 3.215, c = 7.867 Å), and is 8.3 Å thick, with its lowest 57% of atoms held and Si outermost. In rev-vdW-DF2 it had the lowest surface energy of 19 endings of 9 low-index faces that aren't polar, each in its smallest cell, at chemical potentials midway between those of the film's equilibria with its two neighbouring solids. In rev-vdW-DF2's tests of this slab with Cl, CO and an adatom, a finer k-mesh than the energies' moved an energy of adsorption by up to 0.02 eV (1.8%), a wider cell (where the site was the same) by 0.03 eV (2.3%), and more held layers by 0.09 eV (7.4%), where the percentages are of those energies' mean size. Its outer atoms shift off their symmetric places, in patterns that lie within 0.02 eV a cell of one another. The film is taken to be this form of the crystal, though it may grow in another, or be amorphous.", "method": "Plane-wave PAW DFT in our DFT code. rev-vdW-DF2 made the structures and vibrations, from starts that learned potentials proposed, and r²SCAN+rVV10, optB88-vdW and RPBE are single points on those structures. optB88-vdW is close kin to rev-vdW-DF2, so their agreement shows little, and RPBE has no dispersion, so it binds large fragments too weakly. A star marks what is adsorbed. Each fragment is alone in its cell on a clean face, where a film that grows is crowded and rough. Energies are electronic, with no zero-point energy unless they say so. The slab is Mo24Si60, with its lowest 48 atoms held, in a cell of 1.24 nm² by 25 Å, with a dipole correction. Its k-mesh is 2×2 shifted for structures and 3×3 for energies, which are extrapolated from a Gaussian smearing of 0.2 eV. Each energy had a search for lower electronic states. rev-vdW-DF2's also tested for a magnet, and the other methods have spin only where it found one. Wavenumbers are with the slab held still, so by the reduced mass the stretch of a bond to one of its atoms is too low, by up to about half where that atom is much the lighter. Reactants and products are each at their lowest found, and apart, from runs that aren't among those timed here. Atoms count as bonded within 1.22 times the sum of their covalent radii plus 0.1 Å, and hollows of different stacking aren't told apart.", "search": "The learned potential PET-MAD began 18 scans and 40 guesses with the bonds half made, and refined the lowest, which it also tried at 24 other places. Another learned potential climbed from 32 copies of the lowest tops. DFT tried 2 of the lowest paths, and a lower one may exist. Moves between sites and conformers are taken to be faster than the step. One calculator jumped between all these structures, which is the likely cause of any warning on its trajectory's energy.", "known_errors": ["Against 15 barriers of small molecules on Ru, Rh, Ir and NiAl, derived from measurements (three are those of functionals that match molecular beams, one of them RPBE), the mean absolute error was 0.41 eV (46% of the mean size) in rev-vdW-DF2, 0.50 (55%) in r²SCAN+rVV10, 0.35 (39%) in optB88-vdW and 0.16 (18%) in RPBE. On average rev-vdW-DF2 put the 7 from the gas 0.56 eV (77%) too low, the 5 splittings on the surface 0.29 eV (31%) too low and the 3 recombinations 0.28 eV (22%) too high. In rev-vdW-DF2, 29 differences between them of over 0.2 eV (0.87 on average) were 58% off, and 86% had the right sign. So rev-vdW-DF2 missed our pass mark (0.2 eV and 25%, with differences under 50% off and 85% right in sign). RPBE met it. Trends between faces are barely tested. No measured case had a halogen, a precursor or a large ligand, or was on Mo or a silicide.", "In all 26 whole reactions that were checked against tabulated enthalpies (of metal halides, carbonyls and RuO₄), all four methods put the way from the gaseous precursor to the film too far uphill, by a mean 1.6 to 1.9 eV a molecule (47% to 57% of the mean size). Their spread doesn't show this error, and how it's shared among the steps is unknown.", "A random 162 steps were searched again on PET-MAD alone, about three times as hard and from another seed. In rev-vdW-DF2 its top was over 0.1 eV lower (about 14% of a typical barrier) in 24, and that much higher in 11. Only 10 of the lower ones were converged saddles that lead to the products, and those were at most 0.5 eV lower.", "As a test of the program alone, VASP made r²SCAN+rVV10 single points on the same structures for 1099 steps of smaller fragments without spin. Its barriers differed from our DFT code's by a mean 0.004 eV (0.6% of their mean size), and by at most 0.03."], "outcome": "The top is a saddle that was converged on DFT's forces, with a negative curvature along its mode. DFT relaxations from its two sides gave the structures before and after it. Those could stop at 0.05 eV/Å, so either may be a shelf and no true minimum.", "top_above_the_reactants_eV": {"rev-vdW-DF2": 0.22, "r²SCAN+rVV10": 0.24, "optB88-vdW": 0.21, "RPBE": 0.21, "range": "0.03 eV, 14% of their mean size (0.03 eV without RPBE)"}, "reaction_energy_eV": {"rev-vdW-DF2": -0.45, "r²SCAN+rVV10": -0.57, "optB88-vdW": -0.45, "RPBE": -0.63, "range": "0.18 eV, 34% of their mean size (0.12 eV without RPBE)", "signs": "agree"}, "rates": {"about": "By transition-state theory, at kT/h over the highest in free energy of the top and the two sides, with no tunnelling, diffusion or count of equivalent paths. Where two fragments meet, a constant is per site, and is to be multiplied by both coverages. The adsorbate's atoms vibrate harmonically on a rigid slab, with imaginary modes and those under 50 cm⁻¹ raised to that, which understates the entropy of what is loosely bound.", "°C": [200, 300, 400], "forward": {"rev-vdW-DF2_zero_point_change_to_the_top_eV": -0.01, "rev-vdW-DF2_prefactor_over_the_top_at_300_°C_per_s": "2.1e+12", "log10_rate_constant_per_s": {"rev-vdW-DF2": [10.1, 10.5, 10.8], "r²SCAN+rVV10": [9.8, 10.3, 10.6], "optB88-vdW": [10.1, 10.5, 10.8], "RPBE": [10.2, 10.6, 10.8], "range": [0.4, 0.3, 0.2], "range_without_RPBE": [0.3, 0.2, 0.2]}}, "backward": {"rev-vdW-DF2_zero_point_change_to_the_top_eV": -0.01, "rev-vdW-DF2_prefactor_over_the_top_at_300_°C_per_s": "2.1e+12", "log10_rate_constant_per_s": {"rev-vdW-DF2": [5.3, 6.5, 7.4], "r²SCAN+rVV10": [3.8, 5.3, 6.3], "optB88-vdW": [5.3, 6.5, 7.4], "RPBE": [3.5, 5.0, 6.1], "range": [1.8, 1.5, 1.3], "range_without_RPBE": [1.5, 1.2, 1.1]}}}, "in_rev-vdW-DF2": {"apart": {"MoCl3*": "Mo to 2 Mo and 5 Si; Cl to 1 Si (×3)", "MoCl2*": "Mo to 2 Mo and 5 Si; Cl to 1 Si (×2)", "Cl*": "Cl to 1 Si"}, "along_the_path": {"before": {"eV_against_the_top_on_the_structures_mesh": -0.21, "parting_Mo1–Cl3_Å": 2.49, "bonded": "Mo to 2 Mo and 5 Si; Cl to 1 Si (×3)"}, "top": {"eV_against_the_top_on_the_structures_mesh": 0.0, "parting_Mo1–Cl3_Å": 2.8, "bonded": "Mo to 2 Mo and 5 Si; Cl to 1 Si (×3)"}, "after": {"eV_against_the_top_on_the_structures_mesh": -0.55, "parting_Mo1–Cl3_Å": 4.54, "bonded": "Mo to 2 Mo and 5 Si; Cl to 1 Si (×3)"}}, "at_the_top": {"bonds_to_the_slab_Å": {"Mo1–Si(s)": [2.46, 2.49, 2.5, 2.52, 2.59], "Mo1–Mo(s)": [3.12, 3.23], "Cl2–Si(s)": [2.21], "Cl3–Si(s)": [2.56], "Cl4–Si(s)": [2.21]}, "own_bonds_Å": {"Mo1–Cl2": 2.68, "Mo1–Cl3": 2.8, "Mo1–Cl4": 2.63}, "bader_charge_e": -1.46, "bader_charges_e": {"Mo1": 0.45, "Cl2": -0.67, "Cl3": -0.58, "Cl4": -0.66}, "work_function_eV": {"clean": 4.58, "with_it": 5.17}, "d_band_centre_of_the_bonded_atoms_when_clean_eV": -0.28, "largest_move_of_a_slab_atom_Å": 0.57, "wavenumbers_cm-1": "82i 72 84 97 107 136 181 189 195 223 266 293", "structure_Å": "Mo1 0.00 0.00 0.73; Cl2 -2.00 0.79 2.33; Cl3 2.19 0.97 2.17; Cl4 0.53 -2.07 2.27; Si(s) -0.11 0.01 -1.77; Mo(s) -0.90 2.47 -1.16; Mo(s) 2.33 -0.76 -1.20; Si(s) 1.41 1.62 -0.49; Si(s) -1.68 -1.58 -0.46; Si(s) -2.33 0.77 0.14; Si(s) 0.72 -2.29 0.08; Si(s) 3.69 1.11 0.09"}}, "run_times": ["a search for a fragment's poses with the learned potential PET-MAD (88 atoms): 775 s on 16 vCPUs (AMD EPYC).", "a search for a step's saddles with the learned potential PET-MAD (88 atoms): 1,283 s on 16 vCPUs (AMD EPYC).", "rev-vdW-DF2 search for a saddle and its ends in our DFT code, with the learned potential PET-MAD choosing the steps (88 atoms): 483 s on 16 vCPUs (AMD EPYC).", "rev-vdW-DF2 relaxation of a slab in our DFT code (84 atoms): 23 s on 16 vCPUs (AMD EPYC).", "rev-vdW-DF2 single point on a slab in our DFT code, with a search for lower electronic states, 3 runs (84 to 88 atoms): 16 to 264 s each on 16 vCPUs (AMD EPYC).", "r²SCAN+rVV10 single point on a slab in our DFT code, with a search for lower electronic states, 2 runs (84 to 88 atoms): 92 to 144 s each on 16 vCPUs (AMD EPYC).", "optB88-vdW single point on a slab in our DFT code, with a search for lower electronic states, 2 runs (84 to 88 atoms): 29 to 48 s each on 16 vCPUs (AMD EPYC).", "RPBE single point on a slab in our DFT code, with a search for lower electronic states, 2 runs (84 to 88 atoms): 39 to 41 s each on 16 vCPUs (AMD EPYC).", "searches for saddles and their ends with a learned potential, and not DFT (88 atoms): 25 s on one shared H100.", "rev-vdW-DF2 force constants of an adsorbate by finite differences in our DFT code (88 atoms): 265 s on 16 vCPUs (AMD EPYC)."]}